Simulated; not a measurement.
{"formula": "NaBiF6", "space_group": "R-3", "property": "electronic permittivity and Born charges", "method": {"name": "HSE06 perturbation theory, with the ions held, on the structure from r²SCAN", "program": "dft", "known_error": "In our tests of HSE06 on 19 crystals without moments, the electronic permittivity was typically 2% from the measured one, and at worst 35% too low."}, "notes": ["The indices and the reflectance, at normal incidence, hold well below the gap and above the vibrations, and the polarisability is by Clausius and Mossotti's relation. A single permittivity is a mean over directions, and the single index and the reflectance follow from the mean electronic permittivity. The principal indices are listed lowest first, and the birefringence is their spread.", "Tensors have x along a and y in the plane of a and b, and a Born tensor is that of the atom at its site's listed position, with a row for each direction of the field.", "The structure's stability wasn't tested in HSE06.", "The values leave out spin–orbit coupling.", "The remaining notes are on the crystal's structure and ground state.", "The gap of a halide in r²SCAN is typically 25 to 35% too narrow, by our tests."], "values": {"electronic_permittivity": 2.02, "refractive_index": 1.42, "principal_refractive_indices": [1.416, 1.425, 1.425], "birefringence": 0.009, "reflectance_below_the_gap": 0.03, "electronic_polarisability_Å3_per_formula_unit": 7.59, "electronic_permittivity_tensor": [[2.03, 0, 0], [0, 2.03, 0], [0, 0, 2.01]], "born_charges_e": [{"site": "Na", "mean": 1.2, "tensor": [[1.13, -0.16, 0], [0.16, 1.13, 0], [0, 0, 1.32]]}, {"site": "Bi", "mean": 3.9, "tensor": [[3.99, 0.06, 0], [-0.06, 3.99, 0], [0, 0, 3.71]]}, {"site": "F", "mean": -0.85, "tensor": [[-0.69, 0.16, 0.12], [0.12, -1.02, -0.32], [0.09, -0.3, -0.84]]}]}, "structure": {"cell": {"a": 5.311, "c": 15.367}, "sites": [["Na", "3a", 0, 0, 0], ["Bi", "3b", 0, 0, 0.5], ["F", "18f", 0.0118, 0.3121, 0.5761]], "relaxed_in": "r²SCAN", "starting_structure": "a calculated one from the Materials Project"}, "ground_state": {"method": "r²SCAN", "program": "dft", "energy_above_hull_meV_per_atom": 0, "magnetic_order": "none"}, "run_times": {"this_property": ["HSE06 single point (8 atoms, 25 k-points): 6 s on 16 vCPUs (AMD EPYC).", "HSE06 DFPT permittivity and Born charges with their ground state (8 atoms, 25 k-points, further k-points of its own for the field's response): 21 s on 16 vCPUs (AMD EPYC).", "Together these used 7.2 vCPU-minutes."]}}